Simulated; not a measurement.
{"formula": "B4C", "space_group": "Cm", "property": "the elastic constants, and the bulk, shear and Young's moduli", "method": {"name": "small strains, starting from the crystal as relaxed in revPBE", "program": "our DFT code", "run_in": "revPBE", "as_run": ["Our DFT code strained the relaxed crystal, in revPBE."], "by_quantity": ["elastic constant C₁₁, elastic constant C₁₂, elastic constant C₁₃, elastic constant C₃₃, elastic constant C₄₄, elastic constant C₆₆: revPBE; in the model cell's axes, which needn't be the real crystal's"], "in_general": "The cell is strained slightly along each independent direction, its atoms are relaxed, and the elastic constants are read from the stresses, in the ground state's own method and magnetic order. The moduli are Hill's means for a dense polycrystal at 0 K. They say how a perfect crystal gives at first, and nothing of when it yields or breaks. Our DFT code, VASP or ABINIT gives the forces and stresses, and our own scripts fit the constants to them. Outside our DFT code they also relax the atoms, and they correct VASP's stress for its cutoff.", "caveats": ["Real boron carbide has mostly B₁₁C icosahedra and C–B–C chains, and is rhombohedral because the C takes different places in different icosahedra. In this ordered monoclinic model it always takes the same."]}, "notes": ["Our DFT code strained the relaxed crystal, in revPBE."], "structure": {"cell": {"a": 8.816, "b": 5.63, "c": 5.081, "beta": 118.86}, "sites": [["B", "2a", 0, 0, 0], ["B", "2a", 0.1854, 0, 0.6568], ["B", "2a", 0.3834, 0, 0.6311], ["B", "2a", 0.6941, 0, 0.8089], ["B", "4b", 0.0249, 0.1625, 0.324], ["B", "4b", 0.1327, 0.2566, 0.1185], ["B", "4b", 0.2509, 0.2543, 0.514], ["B", "4b", 0.3567, 0.161, 0.3042], ["C", "2a", 0.1965, 0, 0.9942], ["C", "2a", 0.5727, 0, 0.9234], ["C", "2a", 0.8176, 0, 0.7007]], "relaxed_in": "revPBE", "starting_structure": "a calculated one from the Materials Project"}, "values": {"bulk_modulus_in_GPa": 231, "shear_modulus_in_GPa": 196, "Young's_modulus_in_GPa": 459}, "notes_on_the_results": {"notes": ["Elastic constants in GPa (atoms relaxed under strains of about 1%, x along a and y in the plane of a and b): C₁₁ = 488, C₁₂ = 94.2, C₁₃ = 88.1, C₂₂ = 531, C₂₃ = 84.5, C₃₃ = 537, C₄₄ = 199, C₅₅ = 189, C₆₆ = 182, C₁₅ = −32.0, C₂₅ = 47.3, C₃₅ = 34.4, C₄₆ = 33.9.", "A polycrystal, by Hill's mean: bulk modulus 231 GPa, shear modulus 196 GPa, Young's modulus 459 GPa, Poisson's ratio 0.17."]}, "run_times": {"this_calculation": ["Our DFT code, revPBE relaxation in a fixed cell for the elastic constants, 9 runs (15 atoms, 150 k-points): from 4 s to 17 s (both of those: 5 steps) on 16 vCPUs, summing to 87 s."]}}